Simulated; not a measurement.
{"formula": "MnNiIr2", "space_group": "P4/mmm", "property": "Mössbauer parameters", "of": {"nucleus": "193Ir"}, "method": {"name": "r²SCAN", "program": "dft", "known_error": "These runs use the DFT code's usual PAW data, as the ground state did."}, "notes": ["The hyperfine field rests on the calculated magnetic order, leaves out its orbital and dipolar parts, which can be as large, and isn't given as a value. It has hardly been tested at this nucleus, and may be several times off.", "Spin–orbit coupling is left out, which can move the gradients at and beside Ir. In our tests it moved some heavy elements' by next to nothing, and Bi's in Bi₂Se₃ by over half.", "The gradients are those of the magnetic state, whose order, uneven filling of the orbitals or slight distortion can give a site a gradient or an asymmetry that the structure's symmetry forbids.", "The remaining notes are on the crystal's structure and ground state.", "r²SCAN can give a metal moments that are too large, or that the real one lacks, and can choose the wrong order."], "structure": {"cell": {"a": 3.799, "c": 3.589}, "sites": [["Mn", "1a", 0, 0, 0], ["Ni", "1c", 0.5, 0.5, 0], ["Ir", "2e", 0, 0.5, 0.5]], "relaxed_in": "r²SCAN", "starting_structure": "a calculated one from the Alexandria database"}, "values": {"sites": {"Ir": {"isomer_shift_mm_per_s": 0.73, "quadrupole_splitting_mm_per_s": 1.36, "Vzz_1e21_V_per_m2": 8.8, "asymmetry": 0.07, "Vzz_axis": "along c", "contact_hyperfine_field_T": null}}}, "ground_state": {"method": "r²SCAN", "program": "dft", "energy_above_hull_meV_per_atom": 40, "magnetic_order": "ferromagnetic"}, "notes_on_the_results": {"notes": ["The parameters are for atoms at rest. Velocities are for the γ ray of 73 keV. The splitting has the sign of eQVzz, for the ground level's tabulated quadrupole moment Q of +751 mb (Stone, IAEA, INDC(NDS)-0833, 2021).", "At Ir the calculation gives a contact hyperfine field of −89.3 T, counted as positive along the crystal's net spin moment.", "By Löwdin's projections in the DFT code, Ir's d orbitals hold 8.01 electrons, and dxy + dx²−y² − (dxz + dyz)/2 − dz² is −0.11, with z along the axis of Vzz. These counts move charge from anions to cations, so they compare only between sites with like neighbours, and to about 0.03 electron. A positive imbalance makes Vzz more positive, but uneven p orbitals, which aren't counted, often outweigh it.", "The isomer shift is against Ir metal, from the density at the nucleus by a straight line that is fitted to the measured shifts of 7 sites. So few sites make the known error itself unsure, and five of them are complex ions, which we calculated in salts of our own choice."]}, "run_times": {"this_property": ["r²SCAN single point with electric field gradients (4 atoms, 18,900 k-points, spin-polarised): 67 s on 16 vCPUs (Intel Xeon).", "r²SCAN single point with electric field gradients on a coarser k-mesh as a check (4 atoms, 7,200 k-points, spin-polarised): 80 s on 4 vCPUs (Intel Xeon).", "r²SCAN single point (4 atoms, 5,120 k-points, spin-polarised): 2.1 min on 4 vCPUs (AMD EPYC).", "Together these used 32 vCPU-minutes."]}}